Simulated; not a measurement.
{"material": "amorphous Si₇₇Ti₂₃ oxide", "family": "silicate glasses and oxynitrides", "design": {"base": "Si", "second": "Ti", "second_percent": 23, "third": null, "third_percent": 0, "fourth": null, "fourth_percent": 0, "nitrogen": 0}, "nominal_atomic_percent": {"O": 66.67, "Si": 25.67, "Ti": 7.67}, "method": "One cell of this glass, which learned potentials quenched from the melt and DFT then relaxed. One cell's values scatter about the glass's. Springs kept the hot anions from pairing. So fast a quench leaves more disorder than a real glass has, and the composition may really crystallise or unmix. VASP then calculated the cells in r²SCAN+rVV10 at one k-point, without spin. A learned potential proposes how the ions follow a strain or a field, and directions in which it slides are pinned. That can leave one cell's modulus a fifth too high. The moduli are Voigt's averages, an upper bound. Neighbours are counted within 1.32 times the cation's usual distance to its three nearest anions, and their means are over the cations. The mean bond length averages each kind of bond's median. The formation energy is from the elements' crystals and molecules, with no correction. The electrons' responses are plain r²SCAN's. The spectrum is of independent electrons on a finer mesh, with the empty bands raised by HSE06's shift. Tauc's line is fitted where α is 30,000 to 200,000 per cm, and no gap is given where it ends well below the cells' lowest transitions. The index is at 633 nm, from ε∞ in a finite field, with that spectrum's dispersion.", "check_against_measurements": {"summary": "Against measurements on dense films and bulk glasses of oxides and oxynitrides, this method's mean error, and its root-mean-square error in a change, were: density 1% low and 5% (45 cases); Young's modulus 18% low and 21% (29 cases); index 1% high and 3% (34 cases); dielectric constant κ 3% low and 37% (76 cases); Tauc gap 13% low and 23% (31 cases, and 1 with no value). Over amorphous materials of all sorts, they were 1% high and 2% for 50 bond lengths, and 1% high and 13% for 53 coordination numbers. No formation energy or thermal conductivity was compared.", "properties": {"density": {"bar": "met", "least_change_taken_as_resolved": "12%"}, "Young's modulus": {"bar": "missed, with an error in a change of 21% (23% among films), against a bar of 11% and 64% for predicting no change", "least_change_taken_as_resolved": "26%"}, "refractive index": {"bar": "missed, with an error in a change of 4.1% among films, against a bar of 3.5% and 19% for predicting no change", "least_change_taken_as_resolved": "7%"}, "dielectric constant κ": {"bar": "missed, with an error in a change of 37% (45% among films), against a bar of 15% and 90% for predicting no change", "least_change_taken_as_resolved": "57%"}, "Tauc gap": {"bar": "missed, with an error in a change of 23%, against a bar of 9% and 39% for predicting no change", "least_change_taken_as_resolved": "26%"}, "mean bond length": {"bar": "missed, with an error in a change of 2.7% among films, against a bar of 2% and 22% for predicting no change", "least_change_taken_as_resolved": "4%"}, "mean coordination number": {"bar": "missed, with an error in a change of 13% (15% among films), against a bar of 10% and 69% for predicting no change", "least_change_taken_as_resolved": "17%"}}}, "atoms_in_the_cell": {"O": 68, "Si": 26, "Ti": 8}, "density_g_per_cm3": 2.46, "youngs_modulus_gpa": 56.012, "mean_coordination": 4.176, "mean_bond_length_angstrom": 1.676, "formation_energy_ev_per_atom": -3.027, "bulk_modulus_gpa": 28.192, "shear_modulus_gpa": 23.96, "failures": [], "structure_from_the_learned_potential": {"cubic_cell_side_angstrom": 11.415, "positions_angstrom": {"O": [[6.218, 9.058, 7.537], [1.388, 1.722, 1.975], [10.509, 6.633, 1.399], [9.395, 1.073, 9.398], [4.486, 4.614, 5.177], [0.726, 4.635, 8.344], [5.993, 2.595, 5.627], [5.513, 10.882, 9.25], [10.088, 5.461, 10.497], [10.162, 7.993, 7.689], [9.346, 8.635, 2.701], [2.436, 10.963, 8.962], [0.524, 3.499, 0.113], [1.817, 2.146, 8.697], [10.074, 0.101, 7.08], [1.153, 8.366, 8.725], [10.61, 7.932, 10.411], [1.682, 8.943, 2.713], [5.869, 7.1, 3.087], [2.339, 8.004, 4.939], [1.69, 2.161, 4.785], [3.368, 9.135, 7.067], [5.283, 1.752, 7.986], [11.28, 3.838, 3.953], [6.282, 4.705, 7.184], [4.942, 8.382, 5.191], [11.228, 3.155, 6.491], [8.333, 6.008, 2.804], [10.09, 2.095, 2.048], [2.997, 3.993, 7.25], [3.127, 6.686, 2.755], [7.689, 5.191, 9.414], [8.716, 3.31, 10.96], [3.681, 1.149, 6.012], [9.045, 11.246, 3.153], [5.995, 0.047, 6.034], [3.91, 8.331, 9.8], [8.674, 0.448, 0.658], [3.517, 6.508, 6.639], [5.92, 4.854, 2.192], [10.295, 5.594, 6.659], [0.56, 6.597, 3.61], [4.31, 9.353, 2.781], [10.677, 10.142, 9.153], [8.103, 10.407, 8.733], [6.782, 9.433, 3.937], [1.962, 5.001, 5.021], [2.744, 11.13, 4.008], [9.457, 7.442, 5.048], [10.684, 1.272, 4.834], [1.113, 6.285, 11.224], [7.937, 6.717, 7.229], [5.163, 6.908, 0.166], [3.877, 1.339, 10.176], [2.532, 10.887, 1.393], [1.19, 0.013, 6.119], [1.34, 0.803, 10.921], [5.664, 6.59, 8.868], [9.657, 3.803, 8.505], [8.289, 9.889, 5.875], [1.41, 4.549, 2.227], [3.59, 4.724, 0.88], [6.541, 8.673, 10.127], [2.733, 4.301, 9.9], [10.711, 10.055, 4.894], [6.95, 4.979, 4.662], [11.183, 11.194, 1.422], [6.533, 1.603, 10.315]], "Si": [[5.227, 1.4, 6.416], [2.069, 3.747, 8.557], [1.234, 0.389, 1.052], [0.144, 2.597, 5.04], [2.84, 10.099, 2.762], [9.553, 11.124, 8.556], [6.912, 5.841, 8.159], [9.757, 0.502, 1.866], [6.829, 5.695, 3.214], [5.465, 8.582, 3.621], [6.64, 9.761, 8.929], [11.001, 11.364, 5.775], [1.96, 7.542, 3.444], [3.542, 7.984, 5.992], [2.363, 0.982, 9.69], [9.041, 4.445, 9.866], [10.798, 4.325, 7.508], [5.299, 1.057, 9.45], [2.354, 0.727, 5.228], [9.441, 6.99, 6.617], [5.32, 7.579, 10.118], [10.98, 8.568, 8.974], [3.214, 5.028, 6.052], [10.923, 6.601, 11.263], [5.968, 4.206, 5.687], [1.043, 5.006, 3.714]], "Ti": [[8.295, 1.582, 10.727], [1.941, 4.713, 0.075], [6.554, 9.78, 5.901], [0.214, 3.048, 1.805], [2.738, 9.213, 8.752], [4.549, 5.967, 1.609], [9.817, 7.015, 3.064], [9.056, 9.741, 4.164]]}}, "structure_relaxed_by_dft": {"cubic_cell_side_angstrom": 11.411, "positions_angstrom": {"O": [[6.184, 9.034, 7.547], [1.409, 1.731, 1.979], [10.576, 6.742, 1.429], [9.341, 1.097, 9.352], [4.524, 4.725, 5.176], [0.784, 4.667, 8.296], [5.916, 2.608, 5.627], [5.47, 10.866, 9.258], [10.118, 5.437, 10.615], [10.141, 8.023, 7.664], [9.263, 8.65, 2.698], [2.392, 10.972, 8.952], [0.587, 3.494, 0.081], [1.815, 2.174, 8.709], [10.035, 0.058, 7.059], [1.144, 8.381, 8.667], [10.623, 7.913, 10.375], [1.687, 8.911, 2.667], [5.905, 7.082, 3.096], [2.353, 8.021, 4.908], [1.684, 2.134, 4.8], [3.362, 9.194, 7.026], [5.247, 1.744, 8.003], [11.285, 3.825, 3.963], [6.33, 4.692, 7.182], [4.95, 8.346, 5.193], [11.21, 3.152, 6.494], [8.371, 5.996, 2.775], [10.118, 2.106, 2.03], [3.053, 3.976, 7.228], [3.145, 6.654, 2.754], [7.762, 5.251, 9.407], [8.693, 3.309, 10.969], [3.67, 1.084, 6.018], [9.008, 11.283, 3.148], [6.024, 0.053, 6.071], [3.889, 8.316, 9.754], [8.711, 0.435, 0.626], [3.464, 6.54, 6.673], [5.95, 4.841, 2.17], [10.286, 5.6, 6.682], [0.573, 6.592, 3.636], [4.31, 9.333, 2.792], [10.639, 10.149, 9.168], [8.066, 10.396, 8.74], [6.773, 9.444, 3.936], [1.978, 4.982, 5.022], [2.712, 11.096, 3.997], [9.46, 7.418, 5.031], [10.669, 1.259, 4.835], [1.159, 6.307, 11.23], [7.92, 6.742, 7.202], [5.109, 6.882, 0.162], [3.842, 1.329, 10.199], [2.543, 10.876, 1.376], [1.166, 11.383, 6.115], [1.302, 0.802, 10.929], [5.663, 6.556, 8.875], [9.726, 3.821, 8.566], [8.268, 9.845, 5.89], [1.392, 4.566, 2.225], [3.595, 4.641, 0.916], [6.511, 8.653, 10.136], [2.791, 4.337, 9.872], [10.661, 10.04, 4.858], [6.985, 4.946, 4.639], [11.192, 11.183, 1.477], [6.501, 1.589, 10.336]], "Si": [[5.204, 1.389, 6.43], [2.115, 3.765, 8.538], [1.238, 0.386, 1.067], [0.138, 2.583, 5.048], [2.838, 10.076, 2.744], [9.513, 11.12, 8.546], [6.931, 5.846, 8.157], [9.76, 0.516, 1.864], [6.864, 5.678, 3.196], [5.474, 8.559, 3.62], [6.603, 9.749, 8.939], [10.975, 11.335, 5.759], [1.97, 7.523, 3.424], [3.53, 8.001, 5.99], [2.329, 0.989, 9.696], [9.075, 4.464, 9.909], [10.823, 4.335, 7.515], [5.264, 1.048, 9.469], [2.338, 0.688, 5.229], [9.433, 6.995, 6.609], [5.287, 7.556, 10.108], [10.969, 8.582, 8.947], [3.228, 5.054, 6.055], [10.965, 6.627, 11.286], [5.981, 4.22, 5.682], [1.042, 4.997, 3.728]], "Ti": [[8.271, 1.583, 10.717], [1.98, 4.717, 0.046], [6.533, 9.762, 5.919], [0.243, 3.06, 1.781], [2.724, 9.23, 8.716], [4.547, 5.914, 1.607], [9.814, 7.052, 3.076], [8.987, 9.767, 4.141]]}}, "run_times": ["melt and quench on the learned potential PET-MAD-S 1.6, 6 runs (99 to 102 atoms): 3,353 to 4,673 s each on 4 vCPUs (AMD EPYC, Intel Xeon).", "r²SCAN+rVV10 relaxation in VASP, 6 runs (99 to 102 atoms): 381 to 1,755 s each on 16 vCPUs (AMD EPYC, Intel Xeon).", "r²SCAN response to a field in VASP, 4 runs (99 to 102 atoms): 995 to 2,394 s each on 16 vCPUs (AMD EPYC, Intel Xeon).", "r²SCAN response to a field in VASP (again, by damped steps, as the Born charges had missed their sum rule), 3 runs (99 to 102 atoms): 1,515 to 1,678 s each on 16 vCPUs (AMD EPYC, Intel Xeon).", "r²SCAN+rVV10 force constants in VASP, 4 runs (99 to 102 atoms): 437 to 678 s each on 16 vCPUs (AMD EPYC, Intel Xeon).", "r²SCAN+rVV10 elastic constants in VASP, 6 runs (99 to 102 atoms): 822 to 1,433 s each on 16 vCPUs (AMD EPYC, Intel Xeon).", "HSE06 levels in VASP, 4 runs (99 to 102 atoms): 139 to 285 s each on 16 vCPUs (AMD EPYC, Intel Xeon).", "r²SCAN optical spectrum in VASP, 4 runs (99 to 102 atoms): 468 to 676 s each on 16 vCPUs (AMD EPYC, Intel Xeon)."]}